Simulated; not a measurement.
{"series": "Loss of Cl from InCl2Z as a radical, in the gas", "what_changes": "the ligand Z, which stays", "about": "These values are gathered from the members' own records, and the series may have further members that aren't given here. A pair of members is compared in the methods that have both. The methods disagree on it if two put it in opposite orders, each by more than any stated margin, and it's otherwise too close to tell if one is within that margin. Signs are counted likewise. A percentage is null where the mean size is within the margin. Agreement between methods doesn't show that they're right.", "quantities": [{"quantity": "the reaction's enthalpy at 298 K, in kJ/mol", "methods_and_checks": ["Single points, in Gaussian bases, on PBE0-D3(BJ) structures, with shared vibrational and spin–orbit terms. CCSD(T) is in a triple-zeta basis, with MP2's correction to quadruple zeta. A member may never have been made. The check that follows covers only the members that are marked as within it. On 36 measured main-group bond enthalpies (nearly all to H, halogens or alkyls, and none of them to Ga or In), ωB97M-V is off by a mean of 10 kJ/mol (3.1%), and passes the marks that were set beforehand."], "members": [{"member": "InCpCl2 (Z = Cp)", "ωB97M-V": 364.6, "PBE0-D3(BJ)": 354.0, "r²SCAN-D4": 352.1, "ωB97M(2)": 362.9, "CCSD(T)": 353.0}, {"member": "InHCl2 (Z = H)", "ωB97M-V": 387.7, "PBE0-D3(BJ)": 378.3, "r²SCAN-D4": 378.2, "ωB97M(2)": 384.9, "CCSD(T)": 378.6}, {"member": "InMeCl2 (Z = Me)", "ωB97M-V": 388.6, "PBE0-D3(BJ)": 379.2, "r²SCAN-D4": 378.6, "ωB97M(2)": 386.2, "CCSD(T)": 378.8}, {"member": "InEtCl2 (Z = Et)", "ωB97M-V": 384.6, "PBE0-D3(BJ)": 373.8, "r²SCAN-D4": 372.6, "ωB97M(2)": 382.3, "CCSD(T)": 373.9}, {"member": "In(CF3)Cl2 (Z = CF3, trifluoromethyl)", "ωB97M-V": 370.3, "PBE0-D3(BJ)": 359.2, "r²SCAN-D4": 358.1, "ωB97M(2)": 368.6, "CCSD(T)": 361.0}, {"member": "In(SiH3)Cl2 (Z = SiH3, silyl)", "ωB97M-V": 386.5, "PBE0-D3(BJ)": 375.9, "r²SCAN-D4": 377.0, "ωB97M(2)": 384.5, "CCSD(T)": 375.6}, {"member": "InFCl2 (Z = F)", "ωB97M-V": 358.9, "PBE0-D3(BJ)": 349.4, "r²SCAN-D4": 350.0, "ωB97M(2)": 356.1, "CCSD(T)": 351.4}, {"member": "InCl3 (Z = Cl)", "ωB97M-V": 361.9, "PBE0-D3(BJ)": 352.0, "r²SCAN-D4": 352.8, "ωB97M(2)": 360.0, "CCSD(T)": 353.5}, {"member": "InCl2Br (Z = Br)", "ωB97M-V": 360.3, "PBE0-D3(BJ)": 350.3, "r²SCAN-D4": 351.2, "ωB97M(2)": 358.9, "CCSD(T)": 352.0}, {"member": "InCl2I (Z = I)", "ωB97M-V": 358.3, "PBE0-D3(BJ)": 348.1, "r²SCAN-D4": 349.0, "ωB97M(2)": 357.5, "CCSD(T)": 349.6}, {"member": "InCl2(NH2) (Z = NH2, amido)", "ωB97M-V": 380.3, "PBE0-D3(BJ)": 369.7, "r²SCAN-D4": 367.7, "ωB97M(2)": 377.7, "CCSD(T)": 370.9}, {"member": "InCl2(NMe2) (Z = NMe2, dimethylamido)", "ωB97M-V": 369.2, "PBE0-D3(BJ)": 356.4, "r²SCAN-D4": 353.8, "ωB97M(2)": 372.9, "CCSD(T)": 357.6}, {"member": "InCl2(NEtMe) (Z = NEtMe, ethylmethylamido)", "ωB97M-V": 368.9, "PBE0-D3(BJ)": 356.3, "r²SCAN-D4": 352.4, "ωB97M(2)": 372.4, "CCSD(T)": 356.7}, {"member": "InCl2(NEt2) (Z = NEt2, diethylamido)", "ωB97M-V": 365.7, "PBE0-D3(BJ)": 354.0, "r²SCAN-D4": 349.9, "ωB97M(2)": 370.3, "CCSD(T)": 355.3}, {"member": "InCl2(OH) (Z = OH, hydroxo)", "ωB97M-V": 366.0, "PBE0-D3(BJ)": 356.4, "r²SCAN-D4": 355.6, "ωB97M(2)": 363.8, "CCSD(T)": 358.5}, {"member": "InCl2(OMe) (Z = OMe, methoxo)", "ωB97M-V": 365.6, "PBE0-D3(BJ)": 353.6, "r²SCAN-D4": 351.9, "ωB97M(2)": 364.0, "CCSD(T)": 358.5}, {"member": "InCl2(OEt) (Z = OEt, ethoxo)", "ωB97M-V": 367.3, "PBE0-D3(BJ)": 355.2, "r²SCAN-D4": 353.8, "ωB97M(2)": 365.5, "CCSD(T)": 359.9}, {"member": "InCl2(OtBu) (Z = OtBu, tert-butoxo)", "ωB97M-V": 368.7, "PBE0-D3(BJ)": 356.6, "r²SCAN-D4": 355.1, "ωB97M(2)": 366.1, "CCSD(T)": 360.3}, {"member": "InCl2(OSiH3) (Z = OSiH3, siloxo)", "ωB97M-V": 363.9, "PBE0-D3(BJ)": 354.0, "r²SCAN-D4": 353.1, "ωB97M(2)": 361.1, "CCSD(T)": 356.0}, {"member": "InCl2(acac) (Z = acac, acetylacetonato)", "ωB97M-V": 392.1, "PBE0-D3(BJ)": 383.2, "r²SCAN-D4": 382.2, "ωB97M(2)": 389.4, "CCSD(T)": 384.5}, {"member": "InCl2(Me-amd) (Z = Me-amd, N,N'-dimethylacetamidinato)", "ωB97M-V": 397.9, "PBE0-D3(BJ)": 389.3, "r²SCAN-D4": 387.2, "ωB97M(2)": 395.6, "CCSD(T)": 390.1}], "agreement": {"margin": 4.0, "all methods": {"on_each_member's_sign": {"agree": 21, "disagree": 0}, "on_each_pair's_order": {"agree": 123, "disagree": 4, "too_close_to_tell": 83}}, "PBE0-D3(BJ) against ωB97M-V": {"on_each_member's_sign": {"agree": 21, "disagree": 0}, "on_each_pair's_order": {"agree": 147, "disagree": 0, "too_close_to_tell": 63}, "mean_difference": -10.6, "mean_absolute_difference_as_percent_of_the_mean_size": 2.8, "mean_absolute_difference_in_changes_between_members_as_percent_of_their_mean_size": 10.6}, "r²SCAN-D4 against ωB97M-V": {"on_each_member's_sign": {"agree": 21, "disagree": 0}, "on_each_pair's_order": {"agree": 127, "disagree": 0, "too_close_to_tell": 83}, "mean_difference": -11.7, "mean_absolute_difference_as_percent_of_the_mean_size": 3.1, "mean_absolute_difference_in_changes_between_members_as_percent_of_their_mean_size": 20.1}, "ωB97M(2) against ωB97M-V": {"on_each_member's_sign": {"agree": 21, "disagree": 0}, "on_each_pair's_order": {"agree": 153, "disagree": 0, "too_close_to_tell": 57}, "mean_difference": -1.27, "mean_absolute_difference_as_percent_of_the_mean_size": 0.6, "mean_absolute_difference_in_changes_between_members_as_percent_of_their_mean_size": 15.1}, "CCSD(T) against ωB97M-V": {"on_each_member's_sign": {"agree": 21, "disagree": 0}, "on_each_pair's_order": {"agree": 146, "disagree": 0, "too_close_to_tell": 64}, "mean_difference": -9.12, "mean_absolute_difference_as_percent_of_the_mean_size": 2.4, "mean_absolute_difference_in_changes_between_members_as_percent_of_their_mean_size": 13.4}}}, {"quantity": "the length of the bond that breaks, in Å", "methods_and_checks": ["Relaxed in PBE0-D3(BJ), in the DFT code. On 33 measured gas-phase bond lengths, PBE0-D3(BJ) is off by a mean of 0.009 Å (0.5%), and passes the marks that were set beforehand."], "members": [{"member": "InCpCl2 (Z = Cp)", "PBE0-D3(BJ)": 2.329}, {"member": "InHCl2 (Z = H)", "PBE0-D3(BJ)": 2.314}, {"member": "InMeCl2 (Z = Me)", "PBE0-D3(BJ)": 2.325}, {"member": "InEtCl2 (Z = Et)", "PBE0-D3(BJ)": 2.332}, {"member": "In(CF3)Cl2 (Z = CF3, trifluoromethyl)", "PBE0-D3(BJ)": 2.304}, {"member": "In(SiH3)Cl2 (Z = SiH3, silyl)", "PBE0-D3(BJ)": 2.328}, {"member": "InFCl2 (Z = F)", "PBE0-D3(BJ)": 2.287}, {"member": "InCl3 (Z = Cl)", "PBE0-D3(BJ)": 2.295}, {"member": "InCl2Br (Z = Br)", "PBE0-D3(BJ)": 2.298}, {"member": "InCl2I (Z = I)", "PBE0-D3(BJ)": 2.304}, {"member": "InCl2(NH2) (Z = NH2, amido)", "PBE0-D3(BJ)": 2.31}, {"member": "InCl2(NMe2) (Z = NMe2, dimethylamido)", "PBE0-D3(BJ)": 2.31}, {"member": "InCl2(NEtMe) (Z = NEtMe, ethylmethylamido)", "PBE0-D3(BJ)": 2.322}, {"member": "InCl2(NEt2) (Z = NEt2, diethylamido)", "PBE0-D3(BJ)": 2.324}, {"member": "InCl2(OH) (Z = OH, hydroxo)", "PBE0-D3(BJ)": 2.308}, {"member": "InCl2(OMe) (Z = OMe, methoxo)", "PBE0-D3(BJ)": 2.31}, {"member": "InCl2(OEt) (Z = OEt, ethoxo)", "PBE0-D3(BJ)": 2.312}, {"member": "InCl2(OtBu) (Z = OtBu, tert-butoxo)", "PBE0-D3(BJ)": 2.313}, {"member": "InCl2(OSiH3) (Z = OSiH3, siloxo)", "PBE0-D3(BJ)": 2.299}, {"member": "InCl2(acac) (Z = acac, acetylacetonato)", "PBE0-D3(BJ)": 2.312}, {"member": "InCl2(Me-amd) (Z = Me-amd, N,N'-dimethylacetamidinato)", "PBE0-D3(BJ)": 2.327}]}]}